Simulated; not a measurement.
{"property": "capture of carriers at a defect's level", "host": "silicon", "formula": "Si", "space_group": "Fd-3m", "defect": "Au on a site of Si next to an interstitial Fe", "symbol": "Au_Si–Fe_i", "level": "(+1/0)", "series": ["Capture at the levels of Au_Si–Fe_i in silicon", "Capture at the (+1/0) level of Au_Si in silicon, alone and with a neighbouring defect", "Capture at the (+1/0) level of Fe_i in silicon, alone and with a neighbouring defect"], "method": "Every value is calculated by DFT, and not measured, in our plane-wave PAW DFT code. Each is under its method's name: the screened hybrid HSE06; DD-r²SCAN, which is r²SCAN with a share of 1/ε∞ = 0.089 of unscreened exact exchange; the middle-range hybrid HISS; or plain r²SCAN, whose gap is too narrow. The cell has 216 sites, on r²SCAN's lattice, with a shifted 2×2×2 k-mesh and smooth cutoffs centred on 390 eV (HSE06 and HISS) and 510 eV (DD-r²SCAN and r²SCAN). Each charge's start came from a search of many sites, shapes and spins in r²SCAN and HSE06, on an earlier build. HSE06 relaxed those starts. To find two states that a downhill path joins, one charge's structure is then given the other charge and relaxed. Each method relaxed both states at those spins, and followed each along the line through the minima, with closed shells kept unpolarised. Lower electronic states were searched for at both minima's structures, and not at the other points. The points take a looser SCF tolerance than the default, which moved a test's energy by under 0.2 meV. Where the carrier leaves its orbital on the defect, the difference of the two curves is extended as a straight line. Levels have Kumagai and Oba's correction (Phys. Rev. B 89, 195205), and count from that method's own band edges. Cross-sections follow Alkauskas, Yan and Van de Walle (Phys. Rev. B 90, 075202), on each method's anharmonic curves. All take HSE06's electron–phonon coupling with the bands within 26 meV of the edge, uncorrected for the cell's charge, and a point charge's Sommerfeld factor at HSE06's harmonic mean mass. That analysis is by our own code. There is no spin–orbit coupling, dispersion term, vibrational entropy or narrowing of the gap by vibrations.", "lab_check": {"result": "This kind missed most of the marks that were set before it was compared with measurements. Only its levels passed. The figures are HSE06's, mostly for Si, Ge and GaN, and no gate oxide or silicon nitride was checked.", "levels": "Passed in HSE06 and DD-r²SCAN, and missed in the other two. 55 of 57 were found, and missed by 0.13 eV on average (10% of the gap), and by up to 0.67. DD-r²SCAN's missed by 0.13, HISS's by 0.18 and r²SCAN's by 0.28. Differences within a host missed by 0.14 eV, which is 90% of their mean size, though those over 0.2 eV had the right sign in 93% of pairs. The only three in oxides (Ga₂O₃ and ZnO) were all about 0.4 eV too shallow (34 to 71% of their depth). HSE06's gaps of GaN and AlN are 8% too narrow, and the other hybrids' 5 to 16% too wide. Oxides' gaps may be further off.", "relaxation_energies": "Missed. 20 were too large by 0.17 eV on average (53% of the measured mean), as an offset and not a factor, and the other hybrids' were larger still. In GaN about 0.07 eV of that comes from how the measured ones are defined. Changes within a host were good to 28%, and those over 0.1 eV had the right sign in 96% of pairs. Ten phonon energies were 37% too low, largely as they leave out the ions beyond the cell.", "light": "Missed. All 16 energies were too low, by 0.45 eV on average (17%; DD-r²SCAN's missed by 12% and HISS's by 11%) and by up to 1.3 in ZnO, though changes over 0.2 eV within a host all had the right sign. Ten widths in GaN were within 11% on average, but their order was unreliable.", "cross_sections": "Missed badly. 30 of 44 got a value. The 16 that release under three times their relaxation energy were off by a median factor of 10, and by up to 10⁵. The other 14 were off by a median factor of about 6,000, and by up to 10¹⁰ or more, nearly all too low, as were all 7 at attractive centres.", "barriers": "Missed. The cross-sections' own had a value for only 11, which missed by 0.02 eV on average, or as much as their size. Of the 16 classical barriers on the curves, 8 were under 0.1 eV, and the rest were 0.12 to 2.3 eV. So a high barrier or a small cross-section here doesn't show that the real capture is slow."}, "known_error": "A random sample, of 69 levels of 25 defects, was repeated in HSE06 in a cell about twice as large, at one k-point. In gaps over 2 eV the levels moved by 0.3% of the gap on average, the relaxation energies by 1.5% of their mean and the barriers by 5% of theirs. In narrower gaps those were 1.3%, 7% and 27%, the last mostly in a few cases. Cross-sections typically moved under twofold, but at worst by over 10⁵ (in Ge). By the later, fuller set of those repeats, about one in nine distances between the minima, and one in seven Huang–Rhys factors, moved by 10% or more. Searching 26 crossings in all coordinates changed their barriers by about 20% of their mean, and lowered 5 by over 0.1 eV. In a small cell, VASP's HSE06 repeated 172 sums of the two relaxation energies to 0.3% of their mean in the wider gaps, and to 0.5% in the narrower. In one more it ended in another electronic state, and was 55% higher. A barrier that rests on an extended curve is rough. Searching 61 defects again, with three times the random moves, found a lower state at 7 of their 183 stable charges (4%).", "definitions": "Q is the mass-weighted distance along the straight line from the higher charge's minimum (x = 0) to the lower's (x = 1). A charge's relaxation energy is its energy at the other's structure above its own minimum. Its phonon energy is from the cell's curvature along Q about that minimum, and its Huang–Rhys factor counts the phonons in its relaxation. A barrier on the curves is the least classical energy at which the two states meet, with the carrier at its band's edge. Tunnelling or a crossing off the line can make a real activation energy far lower, and a repulsive centre's field adds to it. Marcus's is (released − λ)²/4λ, for the mean relaxation energy λ, where the two are within twofold. A capture is inverted if it releases more than the final charge's relaxation energy. Light's energies are vertical ones, between the level and that band's edge. They're given where they lie in the gap and both charges keep the carrier on the defect, and don't show that it glows. A width is at half height, for a Gaussian. It takes one vibration along the line for all those in the cell, and so is narrower than they would give wherever soft and stiff ones both take part. A cross-section is for direct capture by many phonons alone, into one final structure, and is the coefficient over √(3kT/m), with the density-of-states mass. It leaves out capture through excited or hydrogen-like states, other vibrations, Auger capture and light, so a real one can be far larger. The carrier is taken to be in its band, though many oxides trap holes by themselves. A host's atom between the sites, with an empty site beside it, has sometimes just swung aside by about 1 Å, with its bonds whole. A small v is a vacancy.", "notes_with_values_in_HSE06_unless_they_name_another_method": ["Some of these results are doubtful; see the notes after them."], "band_gap_eV": {"HSE06": 1.14, "DD-r²SCAN": 1.15, "HISS": 1.42, "r²SCAN": 0.77}, "level_above_valence_band_eV": {"HSE06": 0.41, "DD-r²SCAN": 0.41, "HISS": 0.55, "r²SCAN": 0.26}, "distance_between_the_minima_u½Å": {"HSE06": 2.83, "DD-r²SCAN": 2.83, "HISS": 2.87, "r²SCAN": 2.63}, "longest_move_of_an_atom_Å": {"HSE06": 0.16, "DD-r²SCAN": 0.16, "HISS": 0.17, "r²SCAN": 0.15}, "states": [{"charge": 1, "net_spin_μB": 2, "structure_in_HSE06": "One Au lies on a 4-fold site of Si, with 4 Si at 2.34 to 2.49 Å and 1 Fe at 2.58 Å. One Fe lies between the sites, with 9 Si at 2.43 to 2.87 Å and 1 Au at 2.58 Å. Those two atoms are 2.58 Å apart.", "relaxation_energy_eV": {"HSE06": 0.14, "DD-r²SCAN": 0.12, "HISS": 0.17, "r²SCAN": 0.1}, "phonon_energy_meV": {"HSE06": 14, "DD-r²SCAN": 14, "HISS": 15, "r²SCAN": 13}, "Huang_Rhys_factor": {"HSE06": 9.6, "DD-r²SCAN": 8.9, "HISS": 12.0, "r²SCAN": 7.8}}, {"charge": 0, "net_spin_μB": 3, "structure_in_HSE06": "One Au lies on a 4-fold site of Si, with 4 Si at 2.34 to 2.50 Å and 1 Fe at 2.54 Å. One Fe lies between the sites, with 9 Si at 2.45 to 2.83 Å and 1 Au at 2.54 Å. Those two atoms are 2.54 Å apart.", "relaxation_energy_eV": {"HSE06": 0.1, "DD-r²SCAN": 0.09, "HISS": 0.06, "r²SCAN": 0.07}, "phonon_energy_meV": {"HSE06": 13, "DD-r²SCAN": 13, "HISS": 15, "r²SCAN": 13}, "Huang_Rhys_factor": {"HSE06": 7.1, "DD-r²SCAN": 6.6, "HISS": 4.0, "r²SCAN": 5.7}}], "electron_capture": {"reaction": "Au_Si–Fe_i(+1) + e⁻ → Au_Si–Fe_i(0)", "centre": "attractive", "energy_released_eV": {"HSE06": 0.73, "DD-r²SCAN": 0.74, "HISS": 0.87, "r²SCAN": 0.52}, "barrier_on_the_curves_eV": {"HSE06": "not found, as too few points count", "DD-r²SCAN": "not found, as too few points count", "HISS": "not found, as the level stops moving", "r²SCAN": "not found, as too few points count"}, "Marcus's_barrier_eV": {"HSE06": 0.81, "DD-r²SCAN": 0.95, "r²SCAN": 0.53}, "emitted_light_eV": {"HSE06": 0.64, "DD-r²SCAN": 0.65, "HISS": 0.81, "r²SCAN": 0.44}, "absorbed_light_that_frees_the_carrier_eV": {"HSE06": 0.87, "DD-r²SCAN": 0.86, "HISS": 1.04, "r²SCAN": 0.62}, "no_cross_section": "The curves give none."}, "hole_capture": {"reaction": "Au_Si–Fe_i(0) + h⁺ → Au_Si–Fe_i(+1)", "centre": "neutral", "energy_released_eV": {"HSE06": 0.41, "DD-r²SCAN": 0.41, "HISS": 0.55, "r²SCAN": 0.26}, "barrier_rests_on_an_extended_curve_in": "HSE06, DD-r²SCAN, HISS and r²SCAN", "barrier_on_the_curves_eV": {"HSE06": 0.22, "DD-r²SCAN": 0.28, "HISS": 0.39, "r²SCAN": "0.1 to 0.6, by where the extension begins"}, "Marcus's_barrier_eV": {"HSE06": 0.18, "DD-r²SCAN": 0.22, "r²SCAN": 0.08}, "emitted_light_eV": {"HSE06": 0.27, "DD-r²SCAN": 0.28, "HISS": 0.38, "r²SCAN": 0.15}, "its_width_at_0_K_eV": {"HSE06": 0.09, "DD-r²SCAN": 0.08, "HISS": 0.1, "r²SCAN": 0.07}, "absorbed_light_that_frees_the_carrier_eV": {"HSE06": 0.5, "DD-r²SCAN": 0.5, "HISS": 0.61, "r²SCAN": 0.33}, "direct_multiphonon_cross_section_at_300_K_cm²": {"HSE06": 2.7e-17, "DD-r²SCAN": 6e-18, "HISS": 2.4e-19}, "its_range_among_the_hybrids_in_decades": 2.1, "in_HSE06": {"coupling_eV_per_u½Å": 0.02, "coupling_taken_at": "Au_Si–Fe_i(0)", "Sommerfeld_factor_at_300_K": 1.0, "coefficient_at_300_K_cm³_per_s": 4.2e-10, "cross_section_cm²": {"150 K": 7.8e-19, "450 K": 1.5e-16}, "its_activation_energy_near_300_K_eV": 0.12}}, "agreement_between_methods": {"the_level_lies": {"in the gap's lower half": "HSE06, DD-r²SCAN, HISS and r²SCAN"}, "the_electron's_capture_is": {"inverted": "HSE06, DD-r²SCAN, HISS and r²SCAN"}, "the_hole's_capture_is": {"inverted": "HSE06, DD-r²SCAN, HISS and r²SCAN"}, "range_of_λ_among_the_hybrids_as_percent_of_its_mean": 9}, "atoms_in_HSE06": {"orbital_that_takes_the_carrier": "By Löwdin's projections at x = 0.5 and one k-point, which can make like atoms differ, it has 26% on Si6 (mostly p), 16% on Si4 (mostly p) and 10% on Au1 (mostly d), and 12% on the half of the atoms that is furthest from the defect.", "bonds_and_near_distances_that_change_most_Å_from_+1_to_0": ["Si6–Fe1 2.575 → 2.832", "Si10–Fe1 2.858 → 2.709", "Si7–Fe1 2.570 → 2.453", "Si6–Au1 2.494 → 2.420", "Si9–Fe1 2.857 → 2.793", "Si4–Au1 2.485 → 2.421"], "columns": "atom | place at x = 0, in Å from the defect's middle | move to x = 1, in Å | moments at x = 0 and 1, in μB", "nearest_atoms": ["Fe1 | -0.82 0.70 -0.71 | 0.08 0.13 -0.02 | 2.84 2.84", "Au1 | 0.82 -0.70 0.71 | -0.04 0.02 -0.09 | -0.23 -0.04", "Si1 | 2.19 -2.04 2.05 | -0.05 0.00 -0.09 | -0.04 0.00", "Si2 | -2.15 2.27 0.59 | -0.05 0.02 0.03 | 0.04 0.03", "Si3 | -2.15 -0.59 -2.27 | 0.07 -0.04 0.11 | 0.04 0.05", "Si4 | 2.05 0.82 -0.82 | 0.04 0.04 0.11 | -0.18 0.01", "Si5 | -0.78 0.82 1.87 | 0.01 0.04 -0.05 | -0.07 -0.06", "Si6 | -0.78 -1.87 -0.82 | 0.01 -0.12 0.10 | -0.07 0.01", "Si7 | 0.69 2.18 -2.18 | 0.04 0.00 0.01 | 0.01 0.05", "Si8 | -3.47 0.81 -0.81 | 0.02 0.00 0.03 | 0.02 0.01", "Si9 | -0.70 0.79 -3.56 | 0.02 -0.02 0.04 | 0.00 0.00", "Si10 | -0.70 3.56 -0.79 | -0.01 -0.01 0.01 | 0.00 0.01"]}, "curves_in_HSE06": {"columns": "x | Q in u½Å | the cell's energy in eV above its own minimum, of Au_Si–Fe_i(+1) | of Au_Si–Fe_i(0). Brackets mark a point that the curve leaves out, as one charge's electrons are changing their state there or before it, and a dash one that wasn't obtained.", "points": ["-2.64 | -7.48 | 2.622 | –", "-2.06 | -5.83 | 1.435 | –", "-1.47 | -4.15 | 0.640 | –", "-0.91 | -2.58 | 0.216 | (0.325)", "0.00 | 0.00 | 0.000 | (0.096)", "0.25 | 0.71 | 0.011 | 0.060", "0.50 | 1.42 | 0.039 | 0.032", "0.75 | 2.12 | 0.080 | 0.010", "1.00 | 2.83 | 0.137 | 0.000", "1.97 | 5.58 | (0.497) | 0.192", "2.69 | 7.61 | – | 0.620", "3.48 | 9.85 | – | 1.419", "4.27 | 12.10 | – | 2.621"]}, "host_crystal": {"primitive_cell_Å": ["0.0000 2.7221 -2.7221", "-2.7221 -2.7221 0.0000", "0.0000 2.7221 2.7221"], "supercell_matrix": [[-3, -6, -3], [-3, 0, 3], [-3, 0, -3]], "nearest_image_Å": 16.3, "means_over_directions_in_HSE06": {"optical_permittivity": 11.22, "static_permittivity": 11.2}, "masses_of_one_band_and_valley_in_HSE06": {"electron": {"density_of_states": 0.32, "harmonic_mean": 0.26}, "hole": {"density_of_states": 0.57, "harmonic_mean": 0.22}}}, "notes_on_the_results": {"notes_with_values_in_HSE06_unless_they_name_another_method": ["Au_Si–Fe_i(+1) has opposed moments, and may be a broken-symmetry stand-in for its true spin state.", "In the search for starts Au_Si–Fe_i(0) had another spin within 0.1 eV, so its spin is undecided.", "In r²SCAN the search's lowest Au_Si–Fe_i(0) had a net spin of 1 μB, but that method's values here are at HSE06's spin.", "In HSE06, DD-r²SCAN and r²SCAN the carrier changes its orbital on the defect between the minima. The curves keep to one orbital, so barriers beyond that change are less sure.", "In HISS the level stops moving along the line before it reaches the conduction band. An excited state, which an extended curve may follow, or other motions could still take it there, so this doesn't show that electrons are captured slowly.", "In HISS the carrier moves to other atoms on the way to the conduction band, and the curves follow it. Its first orbital might still reach the band.", "In r²SCAN the range of the hole's barrier includes an extension from a point at which two orbitals seem to mix, which tends to be too high."]}, "run_times": ["HSE06 relaxation and search for lower electronic states in our DFT code, 3 runs (217 atoms): 92 to 252 s each on one H100.", "HSE06 in our DFT code: both charges' relaxations, the points of both curves, and the searches for lower electronic states (217 atoms): 850 s on one H100.", "HSE06 relaxation of the perfect supercell, and band edges in the primitive cell, in our DFT code (216 atoms): 16 s on one H200.", "HSE06 electron–phonon couplings with the band edges in our DFT code (217 atoms): 689 s on one H100.", "DD-r²SCAN in our DFT code: both charges' relaxations, the points of both curves, and the searches for lower electronic states (217 atoms): 1,268 s on one H100.", "DD-r²SCAN relaxation of the perfect supercell, and band edges in the primitive cell, in our DFT code (216 atoms): 21 s on one H200.", "HISS in our DFT code: both charges' relaxations, the points of both curves, and the searches for lower electronic states (217 atoms): 1,196 s on one H100.", "HISS relaxation of the perfect supercell, and band edges in the primitive cell, in our DFT code (216 atoms): 29 s on one H200.", "r²SCAN in our DFT code: both charges' relaxations, the points of both curves, and the searches for lower electronic states (217 atoms): 7,073 s on 32 vCPUs (Intel Xeon).", "r²SCAN relaxation of the perfect supercell, and band edges in the primitive cell, in our DFT code (216 atoms): 48 s on 32 vCPUs (AMD EPYC)."]}